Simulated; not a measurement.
{"formula": "La5YP6", "space_group": "C2/m", "property": "band gap", "method": {"name": "HSE06, without phonons or spin–orbit coupling, but for the values that name the coupling", "program": "dft", "known_error": "In our tests on 27 semiconductors to which it gave under 1 eV, HSE06 missed the measured gap by 0.2 eV on average."}, "notes": ["The change that spin–orbit coupling makes to the gap is from HSE06 made self-consistent with it.", "In our tests on 16 gaps under 4 eV, HSE06 with the coupling was 0.2 eV narrower than measured on average, and it can be 1 eV narrower in an ionic crystal.", "Coordinates of k are in the reciprocal axes of the conventional cell."], "caution": "Some of these results are doubtful; see the notes after them.", "structure": {"cell": {"a": 7.336, "b": 12.705, "c": 7.335, "beta": 109.48}, "sites": [["La", "2a", 0, 0, 0], ["La", "4g", 0, 0.3326, 0], ["La", "4h", 0, 0.1664, 0.5], ["Y", "2d", 0, 0.5, 0.5], ["P", "4i", 0.2566, 0, 0.7458], ["P", "8j", 0.2445, 0.3372, 0.7452]], "relaxed_in": "r²SCAN+rVV10", "starting_structure": "a calculated one from the Alexandria database"}, "values": {"band_gap_eV": 0.05, "gap_type": "indirect", "valence_top_at": "Γ", "conduction_bottom_at": "zone-boundary point k = (0.5, 0.5, −0.5)", "least_direct_gap_eV": 0.5, "least_direct_gap_at": "zone-boundary point k = (0.5, 0.5, −0.5)", "band_gap_with_spin_orbit_eV": 0.0}, "ground_state": {"method": "r²SCAN+rVV10", "program": "dft", "energy_above_hull_meV_per_atom": 15, "band_gap_eV": 0.0, "magnetic_order": "none"}, "notes_on_the_results": {"notes": ["With the coupling, the bands touch or nearly do, so any gap is under 0.05 eV.", "The real crystal may still have a narrow gap.", "The remaining notes are on the crystal's structure and ground state.", "The ground state's bands, in r²SCAN+rVV10, touch or overlap only slightly, and that functional can close a real gap."]}, "run_times": {"this_property": ["HSE06 single point with band energies, 3 runs (12 atoms): from 14 s (18 k-points, bands at 5 k-points) to 31 s (60 k-points, bands at 7 k-points) on 16 vCPUs (AMD EPYC), summing to 75 s.", "r²SCAN+SOC single point with band energies (12 atoms, 100 k-points, with a search for the band edges over many further k-points): 23 s on 16 vCPUs (AMD EPYC).", "HSE06+SOC single point with band energies (12 atoms, 60 k-points, bands at 2 k-points): 2.3 min on 32 vCPUs (AMD EPYC).", "r²SCAN single point, 2 runs (12 atoms): 9 s (3×3×3 k-mesh) and 22 s (5×5×5 k-mesh) on 4 vCPUs (AMD EPYC).", "r²SCAN single point with band energies (12 atoms, 80 k-points, bands at 130 k-points): 17 s on 16 vCPUs (AMD EPYC).", "r²SCAN single point with band energies (12 atoms, 80 k-points, bands at 17 k-points): 19 s on 4 vCPUs (AMD EPYC).", "Together these used 1.8 vCPU-hours."]}}